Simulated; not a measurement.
{"defect": "Ga in place of As (an antisite)", "place": "6.5 Å into the GaAs from interface 2, the lower As-terminated (001) face of GaAs under Al₂O₃", "stack": "Al₂O₃ on As-terminated GaAs(001)", "series": ["Ga on the As site of GaAs in a stack of Al₂O₃ on As-terminated GaAs(001), by its depth at interface 2, the lower As-terminated (001) face of GaAs under Al₂O₃"], "model": "The clean cell has 242 atoms and is 11.3 × 11.3 Å in the plane. It repeats 19 Å of GaAs and 12 Å of amorphous Al₂O₃, with no vacuum. The cell is a periodic stack of 19 Å of GaAs(001), at its own r²SCAN lattice in the plane, and 12 Å of amorphous Al₂O₃, of about 3.1 g/cm³. The channel's two faces have 12 As–Al and 4 As–H bonds, and 4 As–As between their own atoms. The film has just enough oxygen to close every shell. The learned potentials NEP89 and PET-MAD melted the film and cooled it over about 110 ps, with restraints that kept the faces' chosen bonds, the layers and a small dipole, and kept it from crystallising. It was chosen from several such quenches for a clean gap and a weak field in the channel, in r²SCAN. r²SCAN made and undid 24 defects in it, to let it settle, and relaxed its atoms and its period. A real interface has many local structures, and this is only one model. Its faces' As was allowed to bond to the film's metal but not to O, which sets a large dipole. Eight As atoms there are threefold. In HSE06 the film's bands, and probably its defects' levels with them, lie 1.0 eV lower against the channel than on a cation-terminated (001) face, and the barrier for electrons is 0.4 eV in place of 1.4. Measured barriers are nearer the latter.", "method": "Plane-wave PAW DFT in our DFT code, with waves that fade out about a cutoff of 510 eV and end at 561, the one k-point (¼, ¼, ¼) and 0.01 eV of Gaussian smearing. The meta-GGA r²SCAN and the screened hybrid HSE06 each relaxed all the atoms, at a fixed lattice. The learned potential PET-MAD, which knows no charge, relaxed 46 starts near this site and proposed 10 forms. Rough neutral single points, and then the relaxed states' orbitals, suggested which charges could be stable with the Fermi level between about -0.2 and 1.5 eV on HSE06's scale below. No charge past ±4 was tried, nor past ±2 in a cell that differs from the clean one only by an O atom or an added H. r²SCAN relaxed the likeliest forms, and some that were built by rule, with the charge +4, +3, +2, +1, 0, −1 or −2. In each charge that it held, it also relaxed any new form among the lowest two that another learned potential found from those forms and 32 or more distortions. That search had two rounds, whose starts and forms are counted together, repeats included. The second had more and other distortions, and handed up to twice as many forms to r²SCAN. HSE06 relaxed the lowest of them and further starts, with the charge +2, +1, 0, −1 or −2. Each charge's lowest state was then solved again, in every functional, with a free spin and a search for lower electronic states. A charge counts only if it stays at the defect. Its periodic images are removed by this study's own solution of Komsa and Pasquarello's model, with a Gaussian charge and a fitted dipole between layers of calculated permittivity, lined up at the far atoms. As a check, HSE06 relaxed each state again in a cell of twice the area, without that search. A layer's band edges are calculated apart, in the same functional on a k-mesh, and lined up by the potential at its inner atoms. They are the bulk material's, and lack a thin layer's confinement, though a monolayer's are those of the lone sheet. A crystal's have r²SCAN's shift from spin–orbit coupling, which nothing else has, and a glass's lie in the tails of its bands. No energy has vibrations or temperature.", "known_errors": "Against 10 measured levels of dangling bonds at Si and SiC under SiO₂, HSE06 was 0.58 eV off on average (28% of the gap). That failed our check, as it did no better between like cases than predicting no change. On Si its +1/0 levels were on average 0.31 eV too low (28%), and its 0/−1 levels 0.13 eV too high (12%). On SiC those of a C adatom over a second-layer C, which may not be the measured centre, were 2.01 eV too high (62%). Against 46 measured levels of main-group defects in bulk crystals, placed in the middle of such stacks' channels, HSE06 gave a value for 43, and was 0.13 eV off on average (7% of the gap). That missed our marks, but beat predicting no change between like cases. Against 24 measured levels of transition metals placed likewise, HSE06 was 0.18 eV off on average (13% of the gap). That passed our check. Against 9 measured levels in insulators, which are less surely assigned, HSE06 gave a value for 7, and was 0.54 eV off on average (8% of the insulator's calculated gap), mostly too low. That missed our marks, but beat predicting no change between like cases. Against 36 measured valence offsets at insulators, HSE06 was 0.73 eV off on average (36% of their size), mostly too low. That missed our marks, but beat predicting no change between like cases. HSE06's isotropic hyperfine couplings were a median of 22% from 9 measured ones. That missed our marks, but beat predicting no change between like cases. This stack's HSE06 barrier for holes from GaAs into amorphous Al₂O₃, as a mean over its interfaces, is 1.01 eV (36%) over the median of 3 laboratories' measurements, which span 0.7 eV. This stack's HSE06 barrier for electrons from the valence edge of GaAs into amorphous Al₂O₃, as a mean over its interfaces, is 1.87 eV (54%) under the median of 2 laboratories' measurements. A 4×4 k-mesh moved r²SCAN's formation energies of seven defects by up to 0.03 eV (about 1%) in a stack on Si that is 12 Å wide, and a Si vacancy's by 0.18 eV (about 5%) in one of 11 Å. The search for forms had one round unless the method says two, and it can miss a lower one, above all in a glass. After one round, a harder search put some charge over 0.1 eV lower in r²SCAN in 18 of 70 random defects, by 0.55 eV on average (19% of those formation energies) and up to 1.3. After two, a third round did so in 8 of 50 others, by 0.47 eV on average (23% of those formation energies) and up to 1.0. A state with fewer than two unpaired electrons had our DFT code's light search for lower electronic states, and its standard one lowered none of 180 such states. In 139 defects, VASP's r²SCAN levels on the same structures differed by 0.02 eV on average (0.8% of the first layer's HSE06 gap).", "notes": ["In charge +1 the atoms ended in different forms in HSE06 and r²SCAN, so part of their difference is one of structure.", "A cell of twice the area moves HSE06's energy of charge +1 by +0.19 eV and 0 by +0.20 eV, so the values aren't converged to better than that.", "At a level outside the gap of GaAs, one of the two charges would in time give its carrier to those bands. It stays at the defect here, since this thin cell's gap is wider or its own atoms hold it."], "conventions": "Edges, levels and orbitals count from each functional's own valence edge of GaAs, where that layer comes nearest to the defect. A formation energy has the Fermi level there, and exchanges atoms with α-Ga and grey As. A solid element has its r²SCAN structure, with rVV10 for As, a dense k-mesh, and no spin unless it's Cr, Mn, Fe, Co or Ni. A hybrid's energy for a metal is a doubtful zero, as the program often warned there of an unstable state, and its search lowered Co and Ni by 0.1 to 0.3 eV an atom. Atoms keep their numbers in the clean stack. The near atoms' places count from the defect's centre, with z across the layers. Each is at its periodic image nearest that, so a bond may cross the cell's edge. An IAO charge is an atom's charge in our DFT code's intrinsic atomic orbitals. A distortion includes any shift of whole layers against each other, which so small a cell can exaggerate.", "the_site_in_the_clean_stack_in_HSE06": {"atoms": [{"atom": "As34", "bonds_angstrom": ["Ga 2.451", "Ga 2.454", "Ga 2.459", "Ga 2.486"], "bond_angles_degrees": [106.5, 107.6, 109.3, 110.4, 110.5, 112.5], "iao_charge": -0.08}]}, "band_edges_eV": {"HSE06": {"GaAs": {"valence": 0.0, "conduction": 1.25}, "amorphous Al₂O₃": {"valence": -3.69, "conduction": 1.75}}, "HISS": {"GaAs": {"valence": 0.0, "conduction": 1.62}, "amorphous Al₂O₃": {"valence": -4.27, "conduction": 2.24}}, "TASK": {"GaAs": {"valence": 0.0, "conduction": 1.56}, "amorphous Al₂O₃": {"valence": -3.41, "conduction": 2.71}}, "r²SCAN": {"GaAs": {"valence": 0.0, "conduction": 0.85}, "amorphous Al₂O₃": {"valence": -3.09, "conduction": 1.29}}, "G₀W₀ from HSE06, in the bulk crystal, on HSE06's scale, with no like correction to the defect's levels": {"known_error": "G₀W₀'s edges aren't shown to be better than the hybrids'. It has no vertex terms or vibrations, its gap of Si is 1.41 eV, or 26% over the 1.12 measured at room temperature, and a start from r²SCAN made seven crystals' gaps 6 to 15% narrower.", "GaAs": {"valence": -0.58, "conduction": 0.91}}}, "lowest held charges as the Fermi level rises through the gap of GaAs": {"HSE06": ["0", "−1", "−2"], "HISS": ["+1", "0", "−1", "−2"], "TASK": ["0", "−1", "−2"], "r²SCAN": ["0", "−1", "−2"]}, "charge_transition_levels": [{"charges": "+1/0", "eV": {"HSE06": -0.04, "HISS": 0.08, "TASK": -0.15, "r²SCAN": -0.59}, "against GaAs": {"under the valence edge": ["HSE06", "TASK", "r²SCAN"], "in the gap": ["HISS"]}, "in_HSE06": {"both_charges_can_be_the_lowest": true, "mass_weighted_distortion_angstrom_root_u": 3.2, "from the edges of GaAs, eV": {"over_valence": -0.04, "under_conduction": 1.29}, "from the edges of amorphous Al₂O₃, eV": {"over_valence": 3.65, "under_conduction": 1.79}, "at the fixed atoms of charge +1": {"vertical_level_eV": 0.18, "relaxation_energy_eV": 0.22}, "eV in a cell of twice the area": -0.02}}, {"charges": "0/−1", "eV": {"HSE06": 0.46, "HISS": 0.59, "TASK": 0.31, "r²SCAN": 0.22}, "against GaAs": {"in the gap": ["HSE06", "HISS", "TASK", "r²SCAN"]}, "in_HSE06": {"both_charges_can_be_the_lowest": true, "mass_weighted_distortion_angstrom_root_u": 3.3, "from the edges of GaAs, eV": {"over_valence": 0.46, "under_conduction": 0.79}, "from the edges of amorphous Al₂O₃, eV": {"over_valence": 4.15, "under_conduction": 1.29}, "at the fixed atoms of charge 0": {"vertical_level_eV": 0.81, "relaxation_energy_eV": 0.35}, "at the fixed atoms of charge −1": {"vertical_level_eV": 0.24, "relaxation_energy_eV": 0.22}, "eV in a cell of twice the area": 0.38}}, {"charges": "−1/−2", "eV": {"HSE06": 0.8, "HISS": 0.96, "TASK": 0.74, "r²SCAN": 0.58}, "against GaAs": {"in the gap": ["HSE06", "HISS", "TASK", "r²SCAN"]}, "in_HSE06": {"both_charges_can_be_the_lowest": true, "from the edges of GaAs, eV": {"over_valence": 0.8, "under_conduction": 0.45}, "from the edges of amorphous Al₂O₃, eV": {"over_valence": 4.48, "under_conduction": 0.96}, "at the fixed atoms of charge −1": {"vertical_level_eV": 1.04, "relaxation_energy_eV": 0.24}, "at the fixed atoms of charge −2": {"vertical_level_eV": 0.57, "relaxation_energy_eV": 0.23}, "eV in a cell of twice the area": 0.7}}], "U = E(q+1) + E(q−1) − 2E(q), in eV, by q": {"0": {"HSE06": 0.5, "HISS": 0.51, "TASK": 0.45, "r²SCAN": 0.81}, "−1": {"HSE06": 0.34, "HISS": 0.37, "TASK": 0.43, "r²SCAN": 0.36}}, "charge_states": [{"charge": "+1", "formation_energy_eV": {"HSE06": 2.47, "HISS": 2.6, "r²SCAN": 2.84}, "in_HSE06": {"net_spin_moment_mu_B": 1, "atoms": [{"atom": "Ga243", "bonds_angstrom": {"Ga31": 2.417, "Ga26": 2.497, "Ga45": 2.574}, "bond_angles_degrees": [109.7, 117.4, 120.3], "iao_charge": -0.03}], "new_bonds_angstrom": {"Ga26–Ga243": 2.5, "Ga31–Ga243": 2.42, "Ga45–Ga243": 2.57}, "largest_move_of_a_host_atom_angstrom": {"within 5 Å": 0.3, "beyond": 0.09}, "hirshfeld_spins": {"Ga243": 0.21, "Ga45": 0.13, "Ga26": 0.12, "As6": 0.07}, "hyperfine_couplings_MHz": [{"atom": "Ga45", "isotope": "Ga-69", "isotropic": 173.5, "principal_values": [128.3, 130.2, 262.0]}, {"atom": "Ga26", "isotope": "Ga-69", "isotropic": 172.8, "principal_values": [129.2, 132.7, 256.5]}, {"atom": "Ga243", "isotope": "Ga-69", "isotropic": -73.6, "principal_values": [-165.7, -135.6, 80.4]}, {"atom": "As53", "isotope": "As-75", "isotropic": 27.8, "principal_values": [6.8, 9.3, 67.4]}], "localised_orbitals": [{"eV": 0.16, "spin": "down", "filling": 0.0, "share_on_the_near_atoms": 0.66, "largest_shares": {"Ga243": 0.19, "Ga45": 0.11, "Ga26": 0.11, "As6": 0.05}}, {"eV": 0.59, "spin": "up", "filling": 0.0, "share_on_the_near_atoms": 0.7, "largest_shares": {"Ga243": 0.22, "Ga44": 0.2, "As35": 0.06, "As37": 0.04}}, {"eV": 0.66, "spin": "down", "filling": 0.0, "share_on_the_near_atoms": 0.7, "largest_shares": {"Ga243": 0.22, "Ga44": 0.19, "As35": 0.06, "As37": 0.05}}], "included_correction_for_periodic_images_eV": 0.04, "near_atoms_angstrom": {"Ga243": [0.06, 0.0, -0.03], "Ga31": [1.39, 1.49, -1.38], "Ga26": [-1.75, -1.37, -1.08], "Ga45": [1.28, -1.39, 1.75], "Ga44": [-1.71, 1.5, 1.85], "As18": [-0.17, -2.64, -2.48], "As37": [2.71, -2.72, 0.22], "As39": [2.74, 2.82, 0.21], "As35": [-2.88, 2.76, 0.14], "As17": [-3.0, -0.02, -2.68], "As21": [2.83, 0.15, -2.87], "As20": [-0.04, 2.9, -2.82], "As53": [2.73, 0.01, 3.11], "As52": [-0.06, 2.83, 3.05], "As33": [-3.0, -2.89, 0.3], "As50": [-0.11, -2.85, 3.11], "As49": [-3.0, -0.08, 3.11]}}, "change of HSE06's formation energy in a cell of twice the area, eV": 0.19, "higher_forms_without_the_electronic_search": {"HSE06": [{"eV_higher": 0.32, "net_spin_moment_mu_B": 1, "new_bonds_angstrom": {"Ga26–Ga243": 2.4, "Ga44–Ga243": 2.51, "Ga45–Ga243": 2.46}}]}}, {"charge": "0", "formation_energy_eV": {"HSE06": 2.43, "HISS": 2.68, "r²SCAN": 2.26}, "in_HSE06": {"net_spin_moment_mu_B": 0, "atoms": [{"atom": "Ga243", "bonds_angstrom": {"Ga26": 2.399, "Ga31": 2.411, "Ga45": 2.471}, "bond_angles_degrees": [114.8, 115.2, 117.0], "iao_charge": -0.14}], "new_bonds_angstrom": {"Ga26–Ga243": 2.4, "Ga31–Ga243": 2.41, "Ga45–Ga243": 2.47}, "largest_move_of_a_host_atom_angstrom": {"within 5 Å": 0.25, "beyond": 0.08}, "localised_orbitals": [{"eV": 0.81, "spin": "both", "filling": 0.0, "share_on_the_near_atoms": 0.72, "largest_shares": {"Ga243": 0.2, "Ga44": 0.19, "As35": 0.07, "As37": 0.06}}], "included_correction_for_periodic_images_eV": -0.01, "near_atoms_angstrom": {"Ga243": [0.0, 0.0, 0.0], "Ga26": [-1.72, -1.26, -1.1], "Ga31": [1.35, 1.45, -1.37], "Ga45": [1.23, -1.24, 1.75], "Ga44": [-1.64, 1.47, 1.86], "As18": [-0.21, -2.66, -2.5], "As37": [2.68, -2.69, 0.25], "As39": [2.73, 2.8, 0.2], "As35": [-2.85, 2.73, 0.14], "As21": [2.81, 0.13, -2.86], "As20": [-0.05, 2.88, -2.83], "As17": [-3.05, -0.05, -2.74], "As33": [-2.97, -2.86, 0.25], "As52": [-0.04, 2.84, 3.07], "As50": [-0.07, -2.83, 3.09], "As53": [2.78, 0.01, 3.14], "As49": [-2.98, -0.09, 3.11]}}, "change of HSE06's formation energy in a cell of twice the area, eV": 0.2}, {"charge": "−1", "formation_energy_eV": {"HSE06": 2.89, "HISS": 3.27, "r²SCAN": 2.48}, "in_HSE06": {"net_spin_moment_mu_B": 1, "atoms": [{"atom": "Ga243", "bonds_angstrom": {"Ga26": 2.391, "Ga31": 2.405, "Ga45": 2.459, "Ga44": 2.509}, "bond_angles_degrees": [100.2, 104.3, 111.7, 112.4, 112.6, 114.7], "iao_charge": -0.27}], "new_bonds_angstrom": {"Ga26–Ga243": 2.39, "Ga31–Ga243": 2.41, "Ga44–Ga243": 2.51, "Ga45–Ga243": 2.46}, "largest_move_of_a_host_atom_angstrom": {"within 5 Å": 0.1, "beyond": 0.07}, "hirshfeld_spins": {"Ga243": 0.22, "Ga44": 0.17, "Ga45": 0.1, "As35": 0.09}, "hyperfine_couplings_MHz": [{"atom": "Ga44", "isotope": "Ga-69", "isotropic": 467.8, "principal_values": [409.6, 413.2, 580.7]}, {"atom": "Ga45", "isotope": "Ga-69", "isotropic": 323.3, "principal_values": [290.2, 294.2, 385.5]}, {"atom": "As35", "isotope": "As-75", "isotropic": 69.5, "principal_values": [34.7, 37.2, 136.7]}, {"atom": "As37", "isotope": "As-75", "isotropic": 71.4, "principal_values": [41.5, 43.2, 129.5]}], "localised_orbitals": [{"eV": 0.1, "spin": "down", "filling": 1.0, "share_on_the_near_atoms": 0.61, "largest_shares": {"Ga243": 0.16, "Ga26": 0.11, "Ga45": 0.07, "As6": 0.06}}, {"eV": 0.27, "spin": "up", "filling": 1.0, "share_on_the_near_atoms": 0.66, "largest_shares": {"Ga243": 0.16, "Ga44": 0.11, "Ga45": 0.08, "As35": 0.07}}, {"eV": 1.01, "spin": "down", "filling": 0.0, "share_on_the_near_atoms": 0.73, "largest_shares": {"Ga243": 0.19, "Ga44": 0.16, "Ga45": 0.1, "As35": 0.08}}], "included_correction_for_periodic_images_eV": 0.03, "near_atoms_angstrom": {"Ga243": [-0.07, 0.06, 0.11], "Ga31": [1.31, 1.4, -1.33], "Ga26": [-1.63, -1.28, -1.1], "Ga45": [1.26, -1.28, 1.69], "Ga44": [-1.48, 1.37, 1.72], "As18": [-0.21, -2.71, -2.52], "As37": [2.71, -2.73, 0.24], "As39": [2.72, 2.79, 0.2], "As35": [-2.88, 2.75, 0.18], "As21": [2.79, 0.12, -2.85], "As20": [-0.06, 2.86, -2.82], "As17": [-3.03, -0.06, -2.71], "As33": [-2.95, -2.85, 0.24], "As53": [2.76, 0.0, 3.13], "As50": [-0.07, -2.82, 3.08], "As52": [-0.08, 2.86, 3.09], "As49": [-2.96, -0.03, 3.09]}}, "change of HSE06's formation energy in a cell of twice the area, eV": 0.12}, {"charge": "−2", "formation_energy_eV": {"HSE06": 3.69, "HISS": 4.23, "r²SCAN": 3.06}, "in_HSE06": {"net_spin_moment_mu_B": 0, "atoms": [{"atom": "Ga243", "bonds_angstrom": {"Ga44": 2.374, "Ga45": 2.379, "Ga26": 2.383, "Ga31": 2.396}, "bond_angles_degrees": [105.4, 108.5, 109.0, 109.1, 111.5, 113.3], "iao_charge": -0.39}], "new_bonds_angstrom": {"Ga26–Ga243": 2.38, "Ga31–Ga243": 2.4, "Ga44–Ga243": 2.37, "Ga45–Ga243": 2.38}, "largest_move_of_a_host_atom_angstrom": {"within 5 Å": 0.09, "beyond": 0.07}, "localised_orbitals": [{"eV": 0.2, "spin": "both", "filling": 1.0, "share_on_the_near_atoms": 0.68, "largest_shares": {"Ga243": 0.17, "Ga31": 0.16, "Ga26": 0.05, "As39": 0.05}}, {"eV": 0.35, "spin": "both", "filling": 1.0, "share_on_the_near_atoms": 0.64, "largest_shares": {"Ga243": 0.17, "Ga26": 0.13, "Ga45": 0.07, "As6": 0.05}}, {"eV": 0.62, "spin": "both", "filling": 1.0, "share_on_the_near_atoms": 0.7, "largest_shares": {"Ga243": 0.17, "Ga44": 0.13, "Ga45": 0.1, "As35": 0.08}}], "included_correction_for_periodic_images_eV": 0.15, "near_atoms_angstrom": {"Ga243": [-0.06, 0.07, 0.2], "Ga26": [-1.56, -1.28, -1.07], "Ga31": [1.28, 1.37, -1.3], "Ga45": [1.28, -1.33, 1.57], "Ga44": [-1.45, 1.39, 1.6], "As18": [-0.2, -2.73, -2.53], "As39": [2.71, 2.78, 0.21], "As37": [2.77, -2.79, 0.23], "As21": [2.79, 0.11, -2.84], "As20": [-0.06, 2.85, -2.81], "As17": [-3.01, -0.07, -2.68], "As35": [-2.93, 2.8, 0.21], "As33": [-2.93, -2.85, 0.24], "As53": [2.74, -0.03, 3.1], "As50": [-0.05, -2.82, 3.06], "As52": [-0.11, 2.88, 3.09], "As49": [-2.94, 0.02, 3.06]}}, "change of HSE06's formation energy in a cell of twice the area, eV": 0.02}], "to_add_to_HSE06's_formation_energies_eV": {"with Ga from GaAs that is in equilibrium with the element As": 0.93, "with As from GaAs that is in equilibrium with the element Ga": -0.93}, "HSE06's levels beyond that range, without the electronic search, eV": {"+2/+1": -0.45}, "charges_tried_and_not_held": {"r²SCAN": {"+4": "a hole lay in the stack's own filled states, wholly or in part", "+3": "the charge or a change of bonds went elsewhere in the stack", "+2": "a hole lay in the stack's own filled states, wholly or in part"}}, "agreement_of_the_functionals": {"formation_energies_of_one_sign": "4 of 4"}, "run_times": ["r²SCAN relaxation in our DFT code (242 atoms): 146 s on 16 vCPUs (AMD EPYC).", "search of the defect's forms with the learned potential PET-MAD, 2 runs (242 atoms): 120 to 189 s each on 16 vCPUs (Intel Xeon).", "r²SCAN single point with a search for lower states in our DFT code (242 atoms): 100 s on 32 vCPUs (AMD EPYC).", "r²SCAN rough single points on the proposed forms in our DFT code, 2 runs (242 atoms): 68 to 160 s each on 16 vCPUs (AMD EPYC, AMD EPYC 9755).", "r²SCAN relaxation in our DFT code, 32 runs (242 atoms): 14 to 52 s each on one H100.", "relaxations with a learned potential, and not DFT, 7 runs (242 atoms): 5 to 11 s each on one shared H100.", "r²SCAN single point with a search for lower states in our DFT code, 4 runs (242 atoms): 14 to 20 s each on one H100.", "HSE06 relaxation in our DFT code, 2 runs (242 to 484 atoms): 32 to 51 s each on one H200.", "HSE06 single point with a search for lower states in our DFT code (242 atoms): 48 s on one H200.", "HSE06 relaxation in our DFT code, 10 runs (242 to 484 atoms): 18 to 214 s each on one H100.", "HSE06 single point with a search for lower states in our DFT code, 9 runs (242 atoms): 45 to 59 s each on one H100.", "HISS single point with a search for lower states in our DFT code, 4 runs (242 atoms): 63 to 67 s each on one H100.", "HISS single point with a search for lower states in our DFT code (242 atoms): 74 s on one H200.", "TASK single point with a search for lower states in our DFT code, 4 runs (242 atoms): 14 to 19 s each on one H100.", "TASK single point with a search for lower states in our DFT code (242 atoms): 99 s on 32 vCPUs (AMD EPYC)."]}